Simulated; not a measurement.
{"formula": "BaLaMg17", "space_group": "R3m", "property": "electric field gradients and quadrupole couplings", "method": {"name": "r²SCAN", "program": "dft", "known_error": "In our tests on 74 crystals, 83 quadrupole couplings of various elements lay typically 10% from the measured ones, and within 25% four times in five, though small ones can be far off."}, "notes": ["The gradients are for atoms at rest. Vzz is the tensor's principal value of largest size. A coupling is the size of eQVzz/h, for the isotope's tabulated quadrupole moment Q (Stone, IAEA, INDC(NDS)-0833, 2021). A site's number counts its element's sites in the structure's order."], "structure": {"cell": {"a": 10.468, "c": 15.395}, "sites": [["Ba", "3a", 0, 0, 0.0008], ["La", "3a", 0, 0, 0.3303], ["Mg", "3a", 0, 0, 0.563], ["Mg", "3a", 0, 0, 0.7592], ["Mg", "9b", 0.1658, 0.8342, 0.4955], ["Mg", "9b", 0.1673, 0.8327, 0.1495], ["Mg", "9b", 0.1702, 0.8298, 0.844], ["Mg", "18c", 0.0392, 0.3702, 0.3296]], "relaxed_in": "r²SCAN", "starting_structure": "a calculated one from the Alexandria database"}, "values": {"sites": {"Ba": {"Vzz_1e21_V_per_m2": -1.28, "asymmetry": 0.0, "isotope": "137Ba", "quadrupole_coupling_size_MHz": 7.31, "highest_NQR_line_MHz": 3.65}, "La": {"Vzz_1e21_V_per_m2": -0.58, "asymmetry": 0.0, "Vzz_axis": "along c (towards a neighbouring Mg)", "isotope": "139La", "quadrupole_coupling_size_MHz": 2.87, "highest_NQR_line_MHz": 0.616}, "Mg1": {"Vzz_1e21_V_per_m2": -0.24, "asymmetry": 0.0, "isotope": "25Mg", "quadrupole_coupling_size_MHz": 1.13, "highest_NQR_line_MHz": 0.34}, "Mg2": {"Vzz_1e21_V_per_m2": 0.08, "asymmetry": 0.0, "isotope": "25Mg", "quadrupole_coupling_size_MHz": 0.372, "highest_NQR_line_MHz": 0.111}, "Mg3": {"Vzz_1e21_V_per_m2": -0.36, "asymmetry": 0.4, "isotope": "25Mg", "quadrupole_coupling_size_MHz": 1.72, "highest_NQR_line_MHz": 0.501}, "Mg4": {"Vzz_1e21_V_per_m2": 0.59, "asymmetry": 0.72, "isotope": "25Mg", "quadrupole_coupling_size_MHz": 2.84, "highest_NQR_line_MHz": 0.788}, "Mg5": {"Vzz_1e21_V_per_m2": -0.58, "asymmetry": 0.65, "isotope": "25Mg", "quadrupole_coupling_size_MHz": 2.79, "highest_NQR_line_MHz": 0.782}, "Mg6": {"Vzz_1e21_V_per_m2": 0.62, "asymmetry": 0.7, "isotope": "25Mg", "quadrupole_coupling_size_MHz": 2.99, "highest_NQR_line_MHz": 0.831}}}, "ground_state": {"method": "r²SCAN", "program": "dft", "energy_above_hull_meV_per_atom": 3, "magnetic_order": "none"}, "notes_on_the_results": {"notes": ["At Ba, Mg1, Mg2, Mg3, Mg4, Mg5 and Mg6, a coarser mesh of k-points may change the gradient by up to a quarter, or by 0.04 × 10²¹ V/m² where it is small."]}, "run_times": {"this_property": ["r²SCAN single point with electric field gradients, 2 runs (19 atoms): 17 s (200 k-points) and 24 s (500 k-points) on 16 vCPUs (AMD EPYC)."]}}